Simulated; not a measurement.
{"series": "H on the dangling bonds in a stack of nitrided GeO₂ on Ge(001)", "what_changes": "the site", "about": "These values are gathered from the members' own records, and the series may have further members that aren't given here. A pair of members is compared in the methods that have both. The methods disagree on it if two put it in opposite orders, each by more than any stated margin, and it's otherwise too close to tell if one is within that margin. Signs are counted likewise. A percentage is null where the mean size is within the margin. Agreement between methods doesn't show that they're right.", "quantities": [{"quantity": "the binding energy against the free atoms or radicals, in eV, with the Fermi level at mid-gap in Ge", "methods_and_checks": ["Plane-wave PAW DFT, with waves that fade out about a cutoff of 510 eV and end at 561, the one k-point (¼, ¼, ¼) and 0.01 eV of Gaussian smearing. The meta-GGA r²SCAN and the screened hybrid HSE06 each relaxed all the atoms, at a fixed lattice. The learned potential PET-MAD proposed the forms. Each defect is in its lowest held charge, and a group such as OH is whole unless a note says otherwise. A layer's band edges are calculated apart, in the same functional on a k-mesh, and lined up by the potential at its inner atoms. They are the bulk material's, and lack a thin layer's confinement, though a monolayer's are those of the lone sheet. A crystal's have r²SCAN's shift from spin–orbit coupling, which nothing else has, and a glass's lie in the tails of its bands. Against 10 measured activation energies of H₂'s reaction with dangling bonds and of the H's loss, with zero-point terms, HSE06 was 0.35 eV off on average (16% of their size). That missed our marks, but beat predicting no change between like cases. The others' mean misses were: HISS 0.36 eV (17%), r²SCAN 0.39 eV (18%). At the Si and Ge of a channel, its barriers counted from H₂ in the gas were on average 0.33 eV too low (21%), and its energies to free an H atom 0.48 eV too high (18%). Some of the measured barriers count from H₂ dissolved in the oxide, which could move that first error by 0.1 eV (6%) either way. Those are all in Si, SiGe, SiC or SiO₂, and no other material's, passivant's or step's energy was checked. r²SCAN's anharmonic X–H stretches were on average 2.6% from 12 measured ones, some of them on free surfaces. That failed our check, as it did no better between like cases than predicting no change. Against 10 measured levels of dangling bonds at Si and SiC under SiO₂, HSE06 was 0.58 eV off on average (28% of the gap). That failed our check, as it did no better between like cases than predicting no change. On Si its +1/0 levels were on average 0.31 eV too low (28%), and its 0/−1 levels 0.13 eV too high (12%). On SiC those of a C adatom over a second-layer C, which may not be the measured centre, were 2.01 eV too high (62%). Against 46 measured levels of main-group defects in bulk crystals, placed in the middle of such stacks' channels, HSE06 gave a value for 43, and was 0.13 eV off on average (7% of the gap). That missed our marks, but beat predicting no change between like cases. Against 24 measured levels of transition metals placed likewise, HSE06 was 0.18 eV off on average (13% of the gap). That passed our check. Against 9 measured levels in insulators, which are less surely assigned, HSE06 gave a value for 7, and was 0.54 eV off on average (8% of the insulator's calculated gap), mostly too low. That missed our marks, but beat predicting no change between like cases. Against 36 measured valence offsets at insulators, HSE06 was 0.73 eV off on average (36% of their size), mostly too low. That missed our marks, but beat predicting no change between like cases. HSE06's isotropic hyperfine couplings were a median of 22% from 9 measured ones. That missed our marks, but beat predicting no change between like cases."], "members": [{"member": "a dangling bond on Ge, backed by three Ge, at H98, 0.9 Å into the Ge from interface 1, Ge(001) under nitrided GeO₂", "note": "At mid-gap HSE06 has the charge −1 when bare, and 0 with the passivant.", "HSE06": 2.7, "HISS": 2.95, "r²SCAN": 2.73}, {"member": "a dangling bond on Ge, backed by three Ge, at H99, 0.9 Å into the Ge from interface 2, Ge(001) under nitrided GeO₂", "note": "At mid-gap HSE06 has the charge −1 when bare, and 0 with the passivant.", "HSE06": 2.61, "HISS": 2.84, "r²SCAN": 2.64}, {"member": "a dangling bond on Ge, backed by three O, at H110, 5.1 Å into the amorphous GeO₂ from interface 1, Ge(001) under nitrided GeO₂", "note": "At mid-gap HSE06 has the charge +1 when bare, and 0 with the passivant. Bare: In HSE06's charge +1 every held start rebonded, so that the defect left the site at which it was made, or spread into the glass. A level to a charge that stayed includes that rearrangement, which needn't be undone when the carrier returns.", "HSE06": 3.53, "HISS": 3.72, "r²SCAN": 3.58}], "agreement": {"margin": 0.05, "all methods": {"on_each_member's_sign": {"agree": 3, "disagree": 0}, "on_each_pair's_order": {"agree": 3, "disagree": 0}}, "HISS against HSE06": {"on_each_member's_sign": {"agree": 3, "disagree": 0}, "on_each_pair's_order": {"agree": 3, "disagree": 0}, "mean_difference": 0.223, "mean_absolute_difference_as_percent_of_the_mean_size": 7.6, "mean_absolute_difference_in_changes_between_members_as_percent_of_their_mean_size": 6.5}, "r²SCAN against HSE06": {"on_each_member's_sign": {"agree": 3, "disagree": 0}, "on_each_pair's_order": {"agree": 3, "disagree": 0}, "mean_difference": 0.0367, "mean_absolute_difference_as_percent_of_the_mean_size": 1.2, "mean_absolute_difference_in_changes_between_members_as_percent_of_their_mean_size": 2.2}}}, {"quantity": "the energy that passivation takes up, in eV, with atoms exchanged with their elements and the Fermi level at mid-gap in Ge", "methods_and_checks": ["Plane-wave PAW DFT, with waves that fade out about a cutoff of 510 eV and end at 561, the one k-point (¼, ¼, ¼) and 0.01 eV of Gaussian smearing. The meta-GGA r²SCAN and the screened hybrid HSE06 each relaxed all the atoms, at a fixed lattice. The learned potential PET-MAD proposed the forms. Each defect is in its lowest held charge, and a group such as OH is whole unless a note says otherwise. A layer's band edges are calculated apart, in the same functional on a k-mesh, and lined up by the potential at its inner atoms. They are the bulk material's, and lack a thin layer's confinement, though a monolayer's are those of the lone sheet. A crystal's have r²SCAN's shift from spin–orbit coupling, which nothing else has, and a glass's lie in the tails of its bands. Against 10 measured activation energies of H₂'s reaction with dangling bonds and of the H's loss, with zero-point terms, HSE06 was 0.35 eV off on average (16% of their size). That missed our marks, but beat predicting no change between like cases. The others' mean misses were: HISS 0.36 eV (17%), r²SCAN 0.39 eV (18%). At the Si and Ge of a channel, its barriers counted from H₂ in the gas were on average 0.33 eV too low (21%), and its energies to free an H atom 0.48 eV too high (18%). Some of the measured barriers count from H₂ dissolved in the oxide, which could move that first error by 0.1 eV (6%) either way. Those are all in Si, SiGe, SiC or SiO₂, and no other material's, passivant's or step's energy was checked. r²SCAN's anharmonic X–H stretches were on average 2.6% from 12 measured ones, some of them on free surfaces. That failed our check, as it did no better between like cases than predicting no change. Against 10 measured levels of dangling bonds at Si and SiC under SiO₂, HSE06 was 0.58 eV off on average (28% of the gap). That failed our check, as it did no better between like cases than predicting no change. On Si its +1/0 levels were on average 0.31 eV too low (28%), and its 0/−1 levels 0.13 eV too high (12%). On SiC those of a C adatom over a second-layer C, which may not be the measured centre, were 2.01 eV too high (62%). Against 46 measured levels of main-group defects in bulk crystals, placed in the middle of such stacks' channels, HSE06 gave a value for 43, and was 0.13 eV off on average (7% of the gap). That missed our marks, but beat predicting no change between like cases. Against 24 measured levels of transition metals placed likewise, HSE06 was 0.18 eV off on average (13% of the gap). That passed our check. Against 9 measured levels in insulators, which are less surely assigned, HSE06 gave a value for 7, and was 0.54 eV off on average (8% of the insulator's calculated gap), mostly too low. That missed our marks, but beat predicting no change between like cases. Against 36 measured valence offsets at insulators, HSE06 was 0.73 eV off on average (36% of their size), mostly too low. That missed our marks, but beat predicting no change between like cases. HSE06's isotropic hyperfine couplings were a median of 22% from 9 measured ones. That missed our marks, but beat predicting no change between like cases."], "members": [{"member": "a dangling bond on Ge, backed by three Ge, at H98, 0.9 Å into the Ge from interface 1, Ge(001) under nitrided GeO₂", "note": "At mid-gap HSE06 has the charge −1 when bare, and 0 with the passivant.", "HSE06": -0.44, "HISS": -0.69, "r²SCAN": -0.4}, {"member": "a dangling bond on Ge, backed by three Ge, at H99, 0.9 Å into the Ge from interface 2, Ge(001) under nitrided GeO₂", "note": "At mid-gap HSE06 has the charge −1 when bare, and 0 with the passivant.", "HSE06": -0.35, "HISS": -0.58, "r²SCAN": -0.31}, {"member": "a dangling bond on Ge, backed by three O, at H110, 5.1 Å into the amorphous GeO₂ from interface 1, Ge(001) under nitrided GeO₂", "note": "At mid-gap HSE06 has the charge +1 when bare, and 0 with the passivant. Bare: In HSE06's charge +1 every held start rebonded, so that the defect left the site at which it was made, or spread into the glass. A level to a charge that stayed includes that rearrangement, which needn't be undone when the carrier returns.", "HSE06": -1.27, "HISS": -1.45, "r²SCAN": -1.24}], "agreement": {"margin": 0.05, "all methods": {"on_each_member's_sign": {"agree": 3, "disagree": 0}, "on_each_pair's_order": {"agree": 3, "disagree": 0}}, "HISS against HSE06": {"on_each_member's_sign": {"agree": 3, "disagree": 0}, "on_each_pair's_order": {"agree": 3, "disagree": 0}, "mean_difference": -0.22, "mean_absolute_difference_as_percent_of_the_mean_size": 32.0, "mean_absolute_difference_in_changes_between_members_as_percent_of_their_mean_size": 7.6}, "r²SCAN against HSE06": {"on_each_member's_sign": {"agree": 3, "disagree": 0}, "on_each_pair's_order": {"agree": 3, "disagree": 0}, "mean_difference": 0.0367, "mean_absolute_difference_as_percent_of_the_mean_size": 5.3, "mean_absolute_difference_in_changes_between_members_as_percent_of_their_mean_size": 1.1}}}]}